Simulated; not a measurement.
{"material": "amorphous Sc₀.₉Ca₀.₁O₁.₄₅ on GaN", "family": "amorphous insulators on GaN and silicon carbide", "design": {"channel": "GaN", "host": "Sc", "guest": "Ca", "share": 0.1, "nitrogen": 0}, "what": "band alignment of amorphous Sc₀.₉Ca₀.₁O₁.₄₅ on GaN(0001)", "method": "The line-up is the mean of 10 stacks in r²SCAN, and the insulator's edges are the median of 5 vibrating cells in dielectric-dependent PBE0. All were quenched with the learned potential PET-MAD. The channel's edges are HSE06's, with spin–orbit coupling. The code is our DFT code, but for the channel's lattice and spin–orbit shift and the permittivity, which are VASP's. The interfaces are abrupt, with no interlayer. A stack has a gap if r²SCAN gives it over 0.3 eV at its one k-point. The others are averaged in, and the barriers are unsound if they are the majority. VASP is version 6.6.1, in our patched build r9 for the channel, and our patched build r10 for the permittivity. Stacks and cells of the glass are tested by their structures, with limits of our own, and those that fail are left out of the means. A stack fails if no chain of bonds leads through its insulator, if it holds a molecule of N₂, or if it partly crystallised. A cell of the glass fails for either of the last two reasons, and also counts as partly crystallised if neighbouring cations' bond-order vectors q₆ overlap by over 0.5 on average. One with a bond between two anions is also run in r²SCAN on 2×2×2 k-points, and fails unless it has a gap of at least 0.5 eV there. Any that fail several tests are counted under only one. The method's own check against measurements was made without these tests. In 1 of the 5 cells of the glass that count, the conduction edge passes over a different number of empty levels in the snapshot than at rest, so its shift with the vibrations is partly a change of level. PET-MAD gives forces in two ways, as the gradient of its energy and by a quicker direct prediction, which needn't agree with it. The glass alone was quenched with the gradient. The stacks, and the glasses in the method's own check against measurements, were quenched with the direct forces. On average, the middles of the stacks' films are 81% as dense as the glass. The optical permittivity is from r²SCAN in VASP.", "check_against_measurements": {"summary": "Barriers for holes were compared with 18 photoemission values from three groups, mostly of simple oxides on GaN. A change of insulator within one group's values was 0.63 eV off, against 1.03 eV for predicting no change, but among the metal oxides alone it was hardly better than predicting no change. Barriers for electrons failed the same check (1.6 eV off, no better than no change), and oxynitrides, the interface's own dipole and the other properties are unchecked.", "properties": {"barrier for holes": {"bar": "missed, with an error in a change of 0.63 eV, where 0.5 was allowed and predicting no change gives 1.03", "least_change_taken_as_resolved": "0.65 eV"}}, "failed": {"barrier for electrons": "an error in a change of 1.63 eV, against a bar of 0.50 and 1.60 for predicting no change"}}, "known_limit": "Against 12 measured cases on GaN and SiC, ten of this method's conduction edges were within about 0.8 eV, as often high as low. MgO's was about 3 eV too low, and that of an oxide of Al and Ti 1.5 eV too high. So a change in the barrier for electrons between insulators was no better than predicting none.", "caveats": ["By our own rule, a cell is partly crystallised if its cations' strongest Bragg peak is over half a perfect crystal's. Glassy ones have 0.15 to 0.4 of it, and some lie between.", "The hybrid's gaps of these glasses can miss those of real films by about 2 eV either way. Silica's is 9.9 eV against a measured 8.9 (Afanas'ev and Stesmans, 2000), and MgO's barriers on GaN are 2.3 eV for holes and 0.1 for electrons, against a measured 1.2 and 2.8 (Supardan and colleagues, 2019)."], "percent_of_stacks_with_a_gap": 100.0, "channel_gap_ev": 3.154, "values": {"electron_barrier_ev": 1.867, "hole_barrier_ev": 0.862, "insulator_gap_ev": 5.883, "density_g_cm3": 3.624, "optical_permittivity": 4.092}, "standard_errors_of_sampling": {"electron_barrier_ev": 0.125, "hole_barrier_ev": 0.114, "insulator_gap_ev": 0.042, "density_g_cm3": 0.019, "optical_permittivity": 0.027}, "tests_of_the_structures": {"stacks": {"calculated": 10, "passed": 10}, "cells_of_the_glass": {"calculated": 6, "passed": 5, "partly_crystallised": 1}}, "definitions": "The barrier for holes is the channel's valence edge less the insulator's, and that for electrons is the insulator's conduction edge less the channel's. By our own rule, the glass's valence edge passes over one filled level for every 20 anions, which in oxides usually puts it 0.2 to 0.7 eV under the highest, and with nitrogen can put it further. Its conduction edge passes over up to as many empty levels that are spread over fewer than ten atoms.", "run_times": ["r²SCAN and HSE06 on the channel's crystal in our DFT code (4 atoms): 11 s on 16 vCPUs (Intel Xeon).", "melt and quench of the insulator on the channel with PET-MAD, 10 runs (292 atoms): 872 to 2,027 s each on 16 vCPUs (AMD EPYC, Intel Xeon).", "r²SCAN relaxation of the stack in our DFT code, 10 runs (382 atoms): 420 to 1,007 s each on 16 vCPUs (Intel Xeon).", "melt, quench and vibrations of the glass with PET-MAD, on its energy's gradient, 6 runs (108 atoms): 3,145 to 6,518 s each on 4 vCPUs (AMD EPYC).", "r²SCAN relaxation of the glass in our DFT code, 6 runs (108 atoms): 77 to 202 s each on 16 vCPUs (AMD EPYC, Intel Xeon).", "levels of the glass in our DFT code, once with HSE06 and twice with dielectric-dependent PBE0, 6 runs (108 atoms): 229 to 616 s each on 16 vCPUs (AMD EPYC)."]}